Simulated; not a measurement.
{"formula": "Ag6Cu3F14", "space_group": "P1", "property": "relaxed structure and formation energy", "method": {"name": "r²SCAN+U (U = 3 eV on Cu)", "program": "dft", "known_error": "On oxides, oxysalts and halides of mono- and divalent Cu in our tests, each left out of the fit of its elements' energies, it missed measured formation enthalpies by 0.02 eV per atom on average. Its competing phases and elements may have used any of our builds. Put on one zero, their energies agreed within 0.13 meV per atom in nine of ten, but about one magnetic run in fifty ended in another state."}, "notes": ["DFT took every step of the relaxation. No distortion of lower symmetry was looked for, except any that an order of spins or orbitals brings, so the crystal may be unstable against one.", "The hull is built from a list of measured and predicted phases of these elements, in the same method. Most of those were relaxed by a learned potential and then loosely by DFT, which in a few left the potential's cell as it was.", "The energies of the metals with a U, and of O₂, F₂ and Cl₂, each have a shift that is fitted to measured formation enthalpies.", "A label such as Ag1 counts that element's sites, in the structure's order.", "The formation energy is relative to fcc Ag, Cu's fitted energy and F₂'s fitted energy.", "Our list of phases has no other structure of this formula, so none was compared.", "r²SCAN+U can choose the wrong magnetic order, or give one to a crystal that really has none.", "With a U, an order of the d orbitals can distort a crystal far more than it really does."], "caution": "Some of these results are doubtful; see the notes after them.", "values": {"formation_energy_eV_per_atom": -1.456, "energy_above_hull_meV_per_atom": 47, "band_gap_eV": 0.0, "states_at_fermi_level_per_eV_per_atom": 0.3, "unenhanced_sommerfeld_coefficient_mJ_per_K2_per_mol_of_atoms": 0.71, "density_g_per_cm3": 5.86, "volume_Å3_per_atom": 13.6, "magnetic_order": "ferromagnetic", "kind_of_order_is_decided_in_this_method": false, "net_moment_μB_per_formula_unit": 5.0, "dimensions_of_bonding": 3, "is_polar": true, "nearest_neighbours_Å": {"Cu–F": 1.87, "Ag–F": 2.13}, "neighbours": {"Ag1 and Ag4": "7 F at 2.34 to 2.84 Å and 1 Ag at 2.93 Å", "Ag2": "6 F at 2.21 to 2.60 Å", "Ag3": "7 F at 2.28 to 2.79 Å [1 more F at 3.13 Å]", "Ag5": "6 F at 2.13 to 2.50 Å [AgF₆ octahedron, uneven bonds, angles 71 to 102°]", "Ag6": "7 F at 2.26 to 2.75 Å [1 more F at 3.19 Å]", "Cu1 and Cu3": "6 F (4 at 1.87 to 1.94, 1 at 2.35 to 2.40 and 1 at 2.67 to 2.78 Å)", "Cu2": "5 F (4 at 1.89 to 1.94 and 1 at 2.19 Å)", "F1, F4, F7, F8, F9, F11 and F14": "1 Cu at 1.87 to 1.93 Å and 3 Ag at 2.21 to 2.60 Å", "F2": "3 Ag (1 at 2.13, 1 at 2.28 and 1 at 2.59 Å) and 1 Cu at 2.35 Å", "F3": "1 Cu at 1.92 Å and 3 Ag (1 at 2.21, 1 at 2.48 and 1 at 2.84 Å)", "F5": "1 Cu at 1.91 Å and 3 Ag (1 at 2.19, 1 at 2.65 and 1 at 2.75 Å)", "F6": "2 Cu at 1.92 and 2.40 Å and 2 Ag at 2.32 and 2.34 Å", "F10": "3 Ag (1 at 2.13, 1 at 2.39 and 1 at 2.48 Å) and 1 Cu at 2.19 Å", "F12": "2 Cu at 1.94 and 2.67 Å and 3 Ag (1 at 2.44, 1 at 2.45 and 1 at 2.79 Å)", "F13": "2 Cu at 1.94 and 2.78 Å and 2 Ag at 2.19 and 2.49 Å"}, "shortest_distances_of_other_pairs_Å": {"Ag–Cu": 3.01, "Cu–Cu": 3.97}, "lowest_mixture_of_other_formulas": [{"formula": "Ag2CuF4", "space_group": "P2_1/c", "share_of_atoms": 0.609, "formation_energy_eV_per_atom": -1.491, "structure_is_from": "our own calculations"}, {"formula": "AgF2", "space_group": "Pbca", "share_of_atoms": 0.261, "formation_energy_eV_per_atom": -1.342, "structure_is_from": "the Materials Project"}, {"formula": "CuF2", "space_group": "P2_1/c", "share_of_atoms": 0.13, "formation_energy_eV_per_atom": -1.878, "structure_is_from": "the Materials Project"}], "energy_above_that_mixture_meV_per_atom": 47}, "structure": {"cell": {"a": 5.38, "b": 7.723, "c": 8.264, "alpha": 65.7, "beta": 89.7, "gamma": 88.37}, "sites": [["Ag", "1a", 0, 0, 0], ["Ag", "1a", 0.006, 0.4601, 0.5929], ["Ag", "1a", 0.018, 0.058, 0.4406], ["Ag", "1a", 0.4003, 0.2378, 0.0256], ["Ag", "1a", 0.5185, 0.5019, 0.2601], ["Ag", "1a", 0.5567, 0.6542, 0.769], ["Cu", "1a", 0.0205, 0.5868, 0.0282], ["Cu", "1a", 0.5469, 0.0926, 0.7011], ["Cu", "1a", 0.5574, 0.8384, 0.37], ["F", "1a", 0.1641, 0.5124, 0.854], ["F", "1a", 0.209, 0.3319, 0.2676], ["F", "1a", 0.2227, 0.1903, 0.7234], ["F", "1a", 0.2607, 0.9421, 0.2433], ["F", "1a", 0.3139, 0.7165, 0.0346], ["F", "1a", 0.4007, 0.9552, 0.5801], ["F", "1a", 0.4137, 0.6021, 0.5047], ["F", "1a", 0.6958, 0.2317, 0.8151], ["F", "1a", 0.7251, 0.0587, 0.2257], ["F", "1a", 0.7363, 0.2909, 0.466], ["F", "1a", 0.7399, 0.4511, 0.0242], ["F", "1a", 0.8165, 0.9047, 0.7806], ["F", "1a", 0.8498, 0.6765, 0.1883], ["F", "1a", 0.8576, 0.7534, 0.5114]], "relaxed_in": "r²SCAN+U (U = 3 eV on Cu)", "before_relaxation": {"source": "a calculated one from the Alexandria database", "space_group": "P3", "cell": {"a": 8.56, "c": 5.619}, "sites": [["Ag", "3d", 0.002, 0.2552, 0], ["Ag", "3d", 0.0024, 0.5619, 0.4836], ["Cu", "1a", 0, 0, 0.4781], ["Cu", "1b", "1/3", "2/3", 0.9726], ["Cu", "1c", "2/3", "1/3", 0.9271], ["F", "1a", 0, 0, 0.8204], ["F", "1b", "1/3", "2/3", 0.308], ["F", "3d", 0.0659, 0.8422, 0.3087], ["F", "3d", 0.1636, 0.7117, 0.7945], ["F", "3d", 0.4536, 0.184, 0.7138], ["F", "3d", 0.5466, 0.1181, 0.1436]]}}, "notes_on_the_results": {"notes": ["The states at the Fermi level are averaged over about 0.1 eV. Its bands overlap so little that this average may be what gives it most of them, so they and the Sommerfeld coefficient are only rough.", "The crystal's relaxation began in space group P3 with 23 atoms in the primitive cell, and didn't keep that symmetry.", "Through its 6 to 7 F, each Ag shares a face with 0 to 1 Cu, edges with 2 to 6 Ag and 1 to 3 Cu, and corners with 2 to 7 Ag and 0 to 4 Cu. Through its 6 F, Cu1 shares a face with 1 Ag, edges with 5 Ag, and corners with 4 Ag and 2 Cu (Cu–F–Cu 150 to 171°). Through its 5 F, Cu2 shares edges with 5 Ag, and corners with 4 Ag and 2 Cu (Cu–F–Cu 133 to 150°). Through its 6 F, Cu3 shares a face with 1 Ag, edges with 5 Ag, and corners with 3 Ag and 2 Cu (Cu–F–Cu 133 to 171°).", "Started from a learned potential's guess instead, DFT relaxes the crystal into another form, which isn't clearly lower.", "The magnetic order is undecided, since the lowest states are too close to rank with confidence.", "Occupations of the d shells' natural orbitals, out of 1 for each spin, with U = 3 eV on Cu: Cu1, majority 1.00 × 3, 0.99 × 2 and minority 1.00 × 2, 0.99, 0.98, 0.25; Cu2, majority 1.00 × 2, 0.99 × 3 and minority 1.00, 0.99 × 2, 0.98, 0.24; Cu3, majority 1.00 × 2, 0.99 × 2, 0.98 and minority 1.00 × 2, 0.99, 0.98, 0.25.", "The electrons with a U may settle in several states, and this is the lowest that a search found in this cell. The orbitals with a U have less symmetry than the starting structure, and the atoms were free to follow.", "Any gap is under 0.05 eV, as the valence and conduction bands touch or nearly do.", "The crystal comes out as a metal with its U, which suits insulators: a U favours moments, and an order of charges or orbitals that would open a gap can be missed."]}, "run_times": {"relaxation_and_ground_state": ["The learned potential PET-MAD, first guess at the structure, which DFT may not use (23 atoms): 21 s on 4 vCPUs (AMD EPYC).", "r²SCAN+U single point, 5 runs (23 atoms, 36 k-points, spin-polarised): 3.0 to 12 min each on 4 vCPUs (AMD EPYC), summing to 37 min.", "r²SCAN+U single point, 5 runs (23 atoms, 36 k-points, spin-polarised): 4.1 to 8.0 min each on 16 vCPUs (AMD EPYC), summing to 33 min.", "r²SCAN+U search for the lowest filling of the orbitals, 6 runs (23 atoms, spin-polarised, light settings): from 60 s (8 k-points) to 23 min (9 k-points) on 4 vCPUs (AMD EPYC), summing to 55 min.", "r²SCAN+U single point, 2 runs (23 atoms, 36 k-points, spin-polarised): 1.8 to 1.9 min each on 4 vCPUs (AMD EPYC).", "r²SCAN+U single point, 61 runs: from 10 s (23 atoms, 24 k-points, spin-polarised, light settings) to 7.4 min (46 atoms, 180 k-points, spin-polarised) on 16 vCPUs (AMD EPYC), summing to 53 min.", "r²SCAN+U single point, with its SCF unconverged, 5 runs (23 atoms, 36 k-points, spin-polarised): 9.4 to 12 min each on 4 vCPUs (AMD EPYC), summing to 52 min.", "r²SCAN+U relaxation, 10 runs (spin-polarised): from 34 s (23 atoms, 36 k-points, 2 steps) to 8.5 min (23 atoms, 140 k-points, 31 steps) on 16 vCPUs (AMD EPYC), summing to 32 min.", "r²SCAN+U single point with band energies, 3 runs (23 atoms, 324 k-points, spin-polarised): from 2.5 min (bands at 37 k-points) to 3.5 min (bands at 186 k-points) on 16 vCPUs (AMD EPYC), summing to 8.8 min.", "Together these used 44 vCPU-hours."]}}